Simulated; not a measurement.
{"title": "The residual resistivity of Al3Zr (D023) with O between the sites, 12.0 for each 100 of all its sites", "composition, at.%": {"Zr": 22.3, "Al": 67.0, "O": 10.7}, "the perfect crystal": "Al3Zr (D023), I4/mmm (139)", "series": ["The residual resistivity of Al3Zr (D023) with O between the sites", "The residual resistivity of Al3Zr (D023) with defects, about 12 for each 100 of all the crystal's sites", "The residual resistivity of conductors with O between the sites, about 12 for each 100 of all the crystal's sites"], "method": "The Kubo–Greenwood formula, summed by our own script on the levels and velocities of plane-wave PAW DFT in VASP 6.6.1, in r²SCAN, PBEsol and LDA, all on structures that PBEsol relaxed at 520 eV on 2×2×2 k-points. Each method has one self-consistent run on each cell, on 8 other inequivalent k-points, at 400 eV, with a Gaussian smearing of 0.1 eV and the PBE PAW datasets O, Al and Zr_sv. The runs have no spin, and no moments were tried. A periodic cell conducts perfectly by itself, so each one's conductivity, as a mean over directions, was summed with an added scattering rate η of 0.1 to 0.5 eV (a Lorentzian's half width), and fitted to 1/(ρ + aη) + cη. The result is the cells' mean ρ, and the extrapolation is our own. The atoms are at rest, so it leaves out phonons, as well as grain boundaries, surfaces, spin–orbit coupling and localisation beyond the cell.", "structures found by": "Three supercells of different shapes each had 52 Zr and 156 Al sites. In each, 25 O atoms were put at random, but at least 2.45 Å apart, on images of one place. That place is the lowest that the learned potential PET-MAD found for a lone one, by relaxing it from 8 holes and points between neighbours. Each cell was shaken and relaxed on PET-MAD, and PBEsol then relaxed its atoms and its cell. The disorder is frozen in, and wasn't annealed. We didn't calculate whether the crystal would hold so much, or would hold it in this form, so a real film may instead have other defects, clusters or a second phase.", "our tests": "We compared about 680 of our results with about 3 defects for each 100 sites, in PBEsol, with the dilute limit by another method and program, which they needn't match exactly. In hosts with ample carriers, about 530 defects with no spin gave a median of 0.99 times that limit, with four fifths between 0.78 and 1.22 times, and all between 0.3 and 2.5. Another 70 weak scatterers, whose limit is under 5 µΩ·cm, gave 0.8 to 2.3 times, and 34 that were run with spin 0.2 to 1.9. In semimetals and other hosts with few carriers, 46 gave 0.1 to 3.3 times. That leaves out the cases that we call unresolved and ten whose guests lay in another place, and no larger amount was compared. The functionals share these errors, so their spread is no bound on them.", "lab check": "This method narrowly passed its lab check on crystals. r²SCAN (or PBEsol, for three with moments) was off by a factor of 1.32 on average, where our limit for passing is 1.35, against the measured residual resistivities of 21 crystals with 2 to 26% of vacancies or solutes. It gave 0.6 to 1.3 times the measured value, but 3.5 times for one nitride whose perfect crystal is unstable. It put in the right order all ten pairs that differ only in amount, and whose measured values differ by over 20%. None had interstitials or exchanged atoms, and none was of NiAl, TiN, Ru, Mo, Rh or Ir.", "results": {"r²SCAN": {"the residual resistivity, in µΩ·cm": 203, "the same from each cell alone, µΩ·cm": [193, 222, 192], "the same from η of 0.2 to 0.6 eV, µΩ·cm": 206, "the same for the perfect crystal, which should give zero, µΩ·cm": 1.9, "states at the Fermi level, per eV and atom": 0.3, "the perfect crystal's states there": 0.24}, "PBEsol": {"the residual resistivity, in µΩ·cm": 195, "the same from each cell alone, µΩ·cm": [185, 213, 186], "the same from η of 0.2 to 0.6 eV, µΩ·cm": 198, "the same for the perfect crystal, which should give zero, µΩ·cm": 2.5, "states at the Fermi level, per eV and atom": 0.33, "the perfect crystal's states there": 0.26}, "LDA": {"the residual resistivity, in µΩ·cm": 195, "the same from each cell alone, µΩ·cm": [185, 214, 187], "the same from η of 0.2 to 0.6 eV, µΩ·cm": 198, "the same for the perfect crystal, which should give zero, µΩ·cm": 2.6, "states at the Fermi level, per eV and atom": 0.33, "the perfect crystal's states there": 0.26}}, "the methods' range, as % of their mean": 4, "the resistivity over the number of defects for each 100 of all the sites, µΩ·cm": {"r²SCAN": 17, "PBEsol": 16, "LDA": 16}, "each element's rough share of the states at the Fermi level within the atoms' spheres, in r²SCAN, %": {"Zr": 71, "Al": 23, "O": 6}, "the relaxed cells, in PBEsol": {"density, g/cm³": 4.11, "the perfect crystal's density, g/cm³": 4.19, "swelling over the perfect crystal with as many sites, % by volume (unsure by 0.5 points or more)": 6.3, "a guest's mean number of host atoms within 1.25 times its distance from the second nearest": {"Al": 3.0, "Zr": 0.9}, "the largest principal strain of any cell against the perfect crystal, at equal volumes, % (unsure by up to 2 points)": 2.4, "rms move of the atoms from their sites, Å": 0.13, "shortest and typical distance from an atom of the first element to the nearest of the second, Å": {"O–O": [2.58, 2.65], "O–Zr": [2.15, 2.21], "O–Al": [1.8, 1.84], "Zr–Zr": [3.74, 3.91], "Zr–Al": [2.75, 2.8], "Al–Al": [2.6, 2.85]}}, "the first cell": {"vectors, Å": [[-8.211, -12.309, 0.003], [12.357, -8.233, 0.044], [0.042, -0.032, 17.157]], "atoms, Å": [["O", 3.21, -19.62, 5.08], ["O", 9.28, -11.36, 11.99], ["O", -0.92, -9.23, 12.06], ["O", 11.23, -9.43, 3.58], ["O", -3.05, -13.35, 3.44], ["O", 3.26, -7.36, 4.98], ["O", 1.07, -17.51, 13.81], ["O", 7.25, -5.04, 3.53], ["O", 5.39, -13.53, 13.58], ["O", -0.96, -13.23, 12.02], ["O", 7.35, -13.25, 4.99], ["O", -5.19, -11.4, 13.79], ["O", 7.19, -15.37, 12.1], ["O", 7.23, -5.22, 12.18], ["O", 0.93, -11.32, 11.98], ["O", 1.17, -1.03, 13.81], ["O", 0.93, -15.59, 5.03], ["O", 9.24, -11.38, 4.96], ["O", 5.3, -7.13, 13.71], ["O", 5.1, -9.21, 3.59], ["O", 1.14, -5.24, 13.74], ["O", -0.89, -7.14, 13.8], ["O", 3.19, -7.23, 12.07], ["O", 3.01, -3.05, 13.83], ["O", -3.15, -11.36, 5.12], ["Al", 2.17, -16.43, 17.15], ["Al", 0.07, -14.3, 0.08], ["Al", 2.32, -16.56, 4.31], ["Al", -0.05, -14.21, 4.33], ["Al", 0.03, -16.44, 6.5], ["Al", 0.03, -16.48, 10.83], ["Al", 4.16, -18.49, 8.54], ["Al", 2.09, -16.45, 8.57], ["Al", 4.1, -18.54, 12.85], ["Al", 2.25, -16.54, 12.79], ["Al", 2.06, -18.45, 15.12], ["Al", 2.05, -18.49, 2.18], ["Al", 6.21, -16.41, 0.07], ["Al", 4.23, -14.43, 17.17], ["Al", 6.2, -16.39, 4.34], ["Al", 4.14, -14.4, 4.33], ["Al", 4.13, -16.46, 6.45], ["Al", 4.2, -16.48, 10.7], ["Al", -1.98, -12.3, 0.15], ["Al", -4.09, -10.22, 0.01], ["Al", -1.82, -12.29, 4.32], ["Al", -4.26, -10.15, 4.27], ["Al", -4.09, -12.31, 6.44], ["Al", -4.1, -12.33, 10.64], ["Al", 0.05, -14.42, 8.65], ["Al", -2.05, -12.32, 8.61], ["Al", 0.18, -14.41, 12.93], ["Al", -2.13, -12.23, 13.02], ["Al", -1.97, -14.34, 15.16], ["Al", -2.05, -14.36, 2.2], ["Al", 2.13, -12.35, 0.06], ["Al", 0.05, -10.3, 0.11], ["Al", 2.07, -12.38, 4.35], ["Al", 0.03, -10.32, 4.35], ["Al", -0.01, -12.37, 6.51], ["Al", 0.05, -12.37, 10.68], ["Al", 4.13, -14.4, 8.57], ["Al", 2.07, -12.37, 8.65], ["Al", 4.01, -14.56, 12.92], ["Al", 2.16, -12.45, 12.91], ["Al", 2.15, -14.42, 15.05], ["Al", 2.15, -14.36, 2.17], ["Al", 6.25, -12.42, 17.19], ["Al", 4.18, -10.31, 0.11], ["Al", 5.96, -12.24, 4.32], ["Al", 3.96, -10.42, 4.4], ["Al", 4.15, -12.35, 6.49], ["Al", 4.12, -12.33, 10.73], ["Al", 8.25, -14.39, 8.57], ["Al", 6.21, -12.32, 8.53], ["Al", -3.94, -6.08, 12.96], ["Al", 6.34, -12.12, 12.88], ["Al", 6.25, -14.42, 15.05], ["Al", 6.19, -14.42, 2.17], ["Al", -2.09, -4.12, 0.07], ["Al", 8.2, -10.33, 0.09], ["Al", -1.82, -4.33, 4.28], ["Al", 8.05, -10.12, 4.31], ["Al", 8.29, -12.35, 6.36], ["Al", 8.27, -12.32, 10.71], ["Al", -4.12, -10.26, 8.51], ["Al", 6.22, -16.43, 8.63], ["Al", -4.13, -10.16, 12.84], ["Al", 6.14, -16.64, 12.97], ["Al", -6.09, -10.33, 15.08], ["Al", -6.17, -10.22, 2.06], ["Al", -2.02, -8.21, 0.04], ["Al", -4.11, -6.17, 0.05], ["Al", -1.93, -8.28, 4.32], ["Al", -3.92, -6.39, 4.31], ["Al", -4.08, -8.22, 6.41], ["Al", -4.14, -8.14, 10.73], ["Al", 0.02, -10.29, 8.69], ["Al", -2.02, -8.22, 8.61], ["Al", 0.05, -10.3, 13.19], ["Al", -2.19, -8.13, 12.88], ["Al", -2.01, -10.26, 15.12], ["Al", -1.99, -10.27, 2.19], ["Al", 2.1, -8.24, 0.07], ["Al", 0.06, -6.21, 17.13], ["Al", 1.87, -8.37, 4.32], ["Al", 0.06, -6.26, 4.3], ["Al", 0.07, -8.25, 6.5], ["Al", 0.02, -8.25, 10.72], ["Al", 4.16, -10.3, 8.57], ["Al", 2.12, -8.23, 8.56], ["Al", 4.16, -10.35, 12.9], ["Al", 2.17, -8.46, 13.0], ["Al", 2.17, -10.37, 15.19], ["Al", 2.12, -10.29, 2.22], ["Al", 6.18, -8.25, 0.06], ["Al", 4.21, -6.2, 17.16], ["Al", 6.3, -8.05, 4.4], ["Al", 4.24, -5.94, 4.31], ["Al", 4.12, -8.23, 6.45], ["Al", 4.13, -8.2, 10.71], ["Al", 8.26, -10.32, 8.59], ["Al", 6.21, -8.25, 8.58], ["Al", 8.28, -10.17, 12.97], ["Al", 6.29, -8.45, 12.89], ["Al", 6.25, -10.34, 15.08], ["Al", 6.12, -10.27, 2.27], ["Al", 10.26, -8.28, 0.12], ["Al", 8.26, -6.16, 0.07], ["Al", 10.05, -8.2, 4.25], ["Al", 8.3, -6.23, 4.45], ["Al", 8.26, -8.28, 6.5], ["Al", 8.29, -8.26, 10.72], ["Al", 0.05, -2.05, 8.49], ["Al", 10.34, -8.23, 8.53], ["Al", -0.03, -2.1, 12.8], ["Al", 10.39, -8.26, 12.86], ["Al", 10.33, -10.29, 15.11], ["Al", 10.3, -10.31, 2.18], ["Al", 0.02, -6.16, 8.53], ["Al", -2.07, -4.11, 8.51], ["Al", -0.05, -6.08, 12.58], ["Al", -1.98, -4.2, 12.93], ["Al", -1.98, -6.26, 15.12], ["Al", -2.04, -6.19, 2.15], ["Al", 2.08, -4.13, 17.1], ["Al", -0.02, -2.03, 0.03], ["Al", 2.06, -4.2, 4.27], ["Al", 0.21, -2.24, 4.27], ["Al", 0.01, -4.13, 6.42], ["Al", 0.0, -4.07, 10.58], ["Al", 4.13, -6.21, 8.56], ["Al", 2.07, -4.11, 8.51], ["Al", 4.17, -5.92, 12.91], ["Al", 1.99, -4.01, 12.62], ["Al", 2.16, -6.15, 15.06], ["Al", 2.04, -6.17, 2.1], ["Al", -2.01, -16.42, 0.17], ["Al", -4.1, -14.36, 0.07], ["Al", -2.15, -16.24, 4.4], ["Al", -4.25, -14.47, 4.3], ["Al", 4.13, -4.14, 6.48], ["Al", 4.15, -4.17, 10.7], ["Al", 8.26, -6.17, 8.63], ["Al", 6.21, -4.16, 8.62], ["Al", 8.35, -6.5, 12.88], ["Al", -2.02, -16.24, 12.98], ["Al", 6.27, -6.27, 15.11], ["Al", 6.23, -6.11, 2.25], ["Al", -6.14, -12.34, 17.09], ["Al", 4.13, -18.46, 0.07], ["Al", -6.15, -12.29, 4.27], ["Al", 4.38, -18.42, 4.28], ["Al", -8.18, -12.31, 6.39], ["Al", 4.18, -20.53, 10.64], ["Al", -4.11, -14.4, 8.54], ["Al", -6.14, -12.31, 8.5], ["Al", -4.03, -14.32, 12.77], ["Al", -6.18, -12.31, 12.57], ["Al", 2.06, -2.06, 15.12], ["Al", 2.04, -2.08, 2.13], ["Zr", 0.14, -16.33, 1.98], ["Zr", -0.01, -16.34, 15.3], ["Zr", 2.17, -18.54, 10.51], ["Zr", 2.05, -18.5, 6.62], ["Zr", 4.12, -16.45, 2.05], ["Zr", 4.25, -16.53, 15.2], ["Zr", -4.21, -12.25, 1.95], ["Zr", -3.91, -12.33, 15.3], ["Zr", -2.11, -14.42, 10.55], ["Zr", -2.04, -14.45, 6.69], ["Zr", 0.13, -12.31, 2.09], ["Zr", 0.07, -12.34, 15.29], ["Zr", 2.18, -14.5, 10.62], ["Zr", 2.09, -14.36, 6.6], ["Zr", 4.15, -12.39, 2.05], ["Zr", 4.18, -12.36, 15.17], ["Zr", 6.15, -14.3, 10.51], ["Zr", 6.17, -14.45, 6.58], ["Zr", 8.23, -12.38, 2.08], ["Zr", 8.35, -12.38, 15.24], ["Zr", -6.18, -10.3, 10.49], ["Zr", -6.15, -10.2, 6.59], ["Zr", -4.07, -8.22, 2.06], ["Zr", -4.08, -8.23, 15.22], ["Zr", -2.22, -10.23, 10.55], ["Zr", -1.95, -10.23, 6.63], ["Zr", 0.06, -8.23, 2.03], ["Zr", 0.18, -8.36, 15.27], ["Zr", 2.2, -10.29, 10.53], ["Zr", 2.06, -10.35, 6.63], ["Zr", 4.09, -8.15, 1.99], ["Zr", 4.18, -8.33, 15.25], ["Zr", 6.14, -10.26, 10.6], ["Zr", 6.14, -10.25, 6.64], ["Zr", 8.21, -8.26, 2.03], ["Zr", 8.31, -8.34, 15.25], ["Zr", 10.41, -10.2, 10.52], ["Zr", 10.35, -10.32, 6.63], ["Zr", -2.02, -6.12, 10.47], ["Zr", -1.97, -6.26, 6.59], ["Zr", 0.01, -4.18, 1.98], ["Zr", -0.1, -4.09, 15.2], ["Zr", 2.02, -6.14, 10.49], ["Zr", 2.04, -6.16, 6.56], ["Zr", 4.03, -4.16, 2.0], ["Zr", 4.33, -4.13, 15.26], ["Zr", 6.23, -6.24, 10.51], ["Zr", 6.23, -6.18, 6.65], ["Zr", -8.15, -12.29, 1.97], ["Zr", 12.22, -8.18, 15.26], ["Zr", 2.08, -2.05, 10.47], ["Zr", 2.08, -2.06, 6.48]]}, "run_times": ["relaxations with the learned potential PET-MAD, and not DFT, 5 runs (57 to 233 atoms): 41 to 81 s each on 4 vCPUs (AMD EPYC).", "PBEsol relaxation, in VASP, 4 runs (208 to 233 atoms): 2,639 to 5,538 s each on 32 vCPUs (AMD EPYC, Intel Xeon).", "r²SCAN single point with optical matrix elements, in VASP, 6 runs (208 to 233 atoms): 1,488 to 4,553 s each on 32 vCPUs (AMD EPYC, Intel Xeon).", "PBEsol single point with optical matrix elements, in VASP, 6 runs (208 to 233 atoms): 1,039 to 3,136 s each on 32 vCPUs (AMD EPYC).", "LDA single point with optical matrix elements, in VASP, 6 runs (208 to 233 atoms): 736 to 2,397 s each on 32 vCPUs (AMD EPYC, Intel Xeon)."]}